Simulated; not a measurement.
{"formula": "Nb3In", "space_group": "P4/mmm", "property": "Bader charges", "method": {"name": "r²SCAN, with Bader's analysis of the density", "program": "our DFT code", "known_error": "In our tests on over 100 crystals, our DFT code's and VASP's mean charges of an element differed by 0.01 e in the median, and by about 0.3 e at most, in perchlorates, where our DFT code's match a calculation with all the electrons."}, "notes": ["Sites are numbered by element in the order of the structure's list, and are given only where an element's atoms differ by 0.05 e or more.", "A Bader charge is not an oxidation state: in a salt it's usually smaller, and in an alloy it also counts how the atoms share the space.", "Our own script averages the atoms' charges, and gives any maximum of the density on a bond between two like atoms of a non-metal or metalloid to those atoms.", "Electrons between the atoms, as in an electride, count as an atom's unless the density has a maximum there."], "caution": "The crystal's structure or ground state is in some doubt; see the notes after the results.", "structure": {"cell": {"a": 4.524, "c": 3.645}, "sites": [["Nb", "1a", 0, 0, 0], ["Nb", "2e", 0, 0.5, 0.5], ["In", "1c", 0.5, 0.5, 0]], "relaxed_in": "r²SCAN", "starting_structure": "a calculated one from the Alexandria database"}, "values": {"mean_charges_e": {"Nb": 0.26, "In": -0.79}, "charges_of_unlike_sites_e": {"Nb1": 0.18, "Nb2": 0.31}, "mean_basin_volumes_Å3": {"Nb": 17.9, "In": 20.9}}, "ground_state": {"method": "r²SCAN", "program": "our DFT code", "energy_above_hull_meV_per_atom": 25, "magnetic_order": "none"}, "notes_on_the_results": {"notes": ["The remaining notes are on the crystal's structure and ground state.", "The crystal lies 25 meV per atom above another structure of this formula, one from Alexandria in space group P4/mmm too but with its atoms arranged differently."]}, "run_times": {"this_property": ["Our DFT code, r²SCAN single point with Bader charges (4 atoms, 2,816 k-points): 37 s on 4 vCPUs (Intel Xeon)."]}}